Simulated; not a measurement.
{"formula": "CaLa2MnO6", "space_group": "R-3", "property": "refractive index and optical absorption", "method": {"name": "r²SCAN+U by independent particles, moved to HSE06's gap, without excitons, local fields, phonons or spin–orbit coupling", "program": "dft", "known_error": "We have no test on magnets, and in our tests on 54 other crystals with direct gaps over 1.2 eV, it missed the refractive index measured below the gap by 3% on average."}, "notes": ["In a magnet one shift for all transitions is crude, and those within an ion's own shell, which colour many such crystals, are missing. r²SCAN+U misplaces the f levels of La, so the transitions from or to them are unreliable.", "The onsets share the error of HSE06's gap. In our tests on 44 magnetic insulators of 3d metals, HSE06 missed the measured gap, mostly an edge of absorption, by 0.7 eV on average, and was usually too wide.", "The remaining notes are on the crystal's structure and ground state.", "In our tests on oxides, the gap in r²SCAN with a U missed measured ones by 0.5 eV on average, and was about as often too wide as too narrow.", "r²SCAN+U can choose the wrong magnetic order, or give one to a crystal that really has none."], "caution": "Some of these results are doubtful; see the notes after them.", "values": {"refractive_index_at_long_wavelengths": 2.16, "electronic_permittivity": 4.67, "refractive_index_at_589_nm": 2.22, "refractive_index_at_589_nm_by_polarisation": {"across c": 2.24, "along c": 2.19}, "birefringence_at_long_wavelengths": 0.053, "birefringence_at_589_nm": 0.056, "abbe_number": 25, "onset_of_direct_absorption_at_1_per_μm_eV": 4.31, "onset_above_band_gap_eV": 0.09, "onset_of_direct_absorption_at_10_per_μm_eV": 4.43, "direct_absorption_at_589_nm_per_μm": 0, "efficiency_of_an_ideal_solar_cell_0.5_μm_thick_by_direct_absorption_percent": 0.0}, "structure": {"cell": {"a": 5.783, "c": 13.513}, "sites": [["Ca", "3a", 0, 0, 0], ["La", "6c", 0, 0, 0.2577], ["Mn", "3b", 0, 0, 0.5], ["O", "18f", 0.0385, 0.4309, 0.2478]], "relaxed_in": "r²SCAN+U (U = 1.7 eV on Mn)", "starting_structure": "a calculated one from the Materials Project"}, "ground_state": {"method": "r²SCAN+U", "program": "dft", "energy_above_hull_meV_per_atom": 13, "magnetic_order": "antiferromagnetic"}, "notes_on_the_results": {"notes": ["Every transition is moved up by 1.10 eV, which makes the least direct gap 4.27 eV, as in HSE06. The band gap in HSE06 is 4.22 eV, and without phonons nothing is absorbed between the two.", "The transition across r²SCAN+U's least direct gap is weak: its Kane energy 2|p|²/m is 0.66 eV, as a mean over polarisations (0.98 across c and 0.01 along c). That is summed over the 2 transitions within about 0.03 eV of the lowest. The first transition at that point whose mean Kane energy is 1 eV or more lies 0.35 eV higher.", "Some polarisation reaches 1 per μm at 4.29 eV, and at 4.38 eV all of them do, a spread of 0.09 eV. By axis, it is first reached at 4.30 eV across c and 4.37 eV along c.", "Up to 11 eV, the mean ε₂, smoothed by 0.1 eV, has peaks of 3.3 at 5.4 eV, 7.5 at 6.9 eV and 6.3 at 8.8 eV.", "The order of its spins splits polarisations that the given structure makes alike, so the spread of the onsets is unsure, and the birefringence may owe something to that order.", "The remaining notes are on the crystal's structure and ground state.", "The crystal lies 13 meV per atom above another structure of this formula, one from our own calculations in space group P2_1/c."]}, "run_times": {"this_property": ["HSE06 single point with band energies (20 atoms, 24 k-points, bands at 7 k-points, spin-polarised): 48 s on 16 vCPUs (AMD EPYC).", "r²SCAN+U single point with independent-particle optics (20 atoms, 162 k-points, 209 bands, k·p interpolation between the k-points, spin-polarised): 1.7 min on 16 vCPUs (AMD EPYC).", "r²SCAN+U single point with independent-particle optics (20 atoms, 162 k-points, 1 k-point for the optics, 99 empty bands, spin-polarised): 1.7 min on 16 vCPUs (AMD EPYC).", "Together these used 67 vCPU-minutes."]}}